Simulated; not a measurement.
{"material": "amorphous Zr₅₇Y₄₃ oxynitride with 16% N", "family": "amorphous high-κ oxides", "design": {"base": "Y", "second": "Zr", "second_percent": 57, "third": null, "third_percent": 0, "fourth": null, "fourth_percent": 0, "nitrogen": 16}, "nominal_atomic_percent": {"N": 9.97, "O": 52.34, "Y": 16.21, "Zr": 21.49}, "method": "One cell of this glass, which learned potentials quenched from the melt and DFT then relaxed. One cell's values scatter about the glass's. Springs kept the hot anions from pairing. So fast a quench leaves more disorder than a real glass has, and the composition may really crystallise or unmix. VASP then calculated the cells in r²SCAN+rVV10 at one k-point, without spin. A cell counts as relaxed if no force is over 0.15 eV/Å. A learned potential proposes how the ions follow a strain or a field, and directions in which it slides are pinned. That can leave one cell's modulus a fifth too high. The moduli are Voigt's averages, an upper bound. Neighbours are counted within 1.32 times the cation's usual distance to its three nearest anions, and their means are over the cations. The mean bond length averages each kind of bond's median. The formation energy is from the elements' crystals and molecules, whose runs had their own cutoff and k-meshes, with no correction. The electrons' responses are plain r²SCAN's. The spectrum is of independent electrons on a finer mesh, with the empty bands raised by HSE06's shift. Tauc's line is fitted where α is 30,000 to 200,000 per cm, and no gap is given where it ends well below the cells' lowest transitions. The index is at 633 nm, from ε∞ in a finite field, with that spectrum's dispersion.", "check_against_measurements": {"summary": "Against measurements on dense films and bulk glasses of oxides and oxynitrides, this method's mean error, and its root-mean-square error in a change, were: density 1% low and 5% (45 cases); Young's modulus 18% low and 21% (29 cases); index 1% high and 3% (34 cases); dielectric constant κ 3% low and 37% (76 cases); Tauc gap 13% low and 23% (31 cases, and 1 with no value). Over amorphous materials of all sorts, they were 1% high and 2% for 50 bond lengths, and 1% high and 13% for 53 coordination numbers. No formation energy or thermal conductivity was compared.", "properties": {"density": {"bar": "met", "least_change_taken_as_resolved": "12%"}, "Young's modulus": {"bar": "missed, with an error in a change of 21% (23% among films), against a bar of 11% and 64% for predicting no change", "least_change_taken_as_resolved": "26%"}, "refractive index": {"bar": "missed, with an error in a change of 4.1% among films, against a bar of 3.5% and 19% for predicting no change", "least_change_taken_as_resolved": "7%"}, "dielectric constant κ": {"bar": "missed, with an error in a change of 37% (45% among films), against a bar of 15% and 90% for predicting no change", "least_change_taken_as_resolved": "57%"}, "Tauc gap": {"bar": "missed, with an error in a change of 23%, against a bar of 9% and 39% for predicting no change", "least_change_taken_as_resolved": "26%"}, "mean bond length": {"bar": "missed, with an error in a change of 2.7% among films, against a bar of 2% and 22% for predicting no change", "least_change_taken_as_resolved": "4%"}, "mean coordination number": {"bar": "missed, with an error in a change of 13% (15% among films), against a bar of 10% and 69% for predicting no change", "least_change_taken_as_resolved": "17%"}}}, "known_limit": "In the comparison with measurements, five of nine films with much La or Zr had a calculated κ of 1.6 to 1.8 times the measured one, though two of LaLuO₃ had a third too little. So a rise in κ that comes from adding either may not be real.", "atoms_in_the_cell": {"N": 10, "O": 51, "Y": 16, "Zr": 21}, "density_g_per_cm3": 5.418, "youngs_modulus_gpa": 111.222, "mean_coordination": 6.189, "mean_bond_length_angstrom": 2.217, "formation_energy_ev_per_atom": -3.357, "bulk_modulus_gpa": 110.494, "shear_modulus_gpa": 41.743, "failures": [], "structure_from_the_learned_potential": {"cubic_cell_side_angstrom": 10.977, "positions_angstrom": {"N": [[7.619, 7.603, 0.883], [9.176, 10.173, 9.995], [4.692, 9.182, 1.927], [2.607, 3.088, 6.863], [10.358, 7.149, 2.931], [9.322, 4.641, 9.527], [8.097, 7.165, 9.083], [10.355, 3.076, 6.866], [0.972, 1.914, 9.518], [1.653, 6.05, 1.947]], "O": [[3.847, 9.045, 4.852], [4.74, 2.584, 9.307], [4.424, 5.769, 2.576], [6.785, 4.913, 1.423], [1.55, 9.626, 9.921], [6.944, 10.658, 0.463], [9.745, 3.074, 3.402], [0.964, 3.473, 1.642], [7.598, 3.367, 6.206], [6.616, 3.175, 3.559], [1.106, 5.1, 9.258], [6.863, 2.431, 0.506], [0.736, 7.217, 7.342], [6.214, 7.35, 3.442], [2.208, 1.619, 3.792], [6.766, 4.336, 8.937], [8.857, 7.771, 4.903], [9.396, 4.68, 1.193], [6.789, 10.342, 8.44], [4.343, 0.269, 10.785], [10.963, 0.013, 8.014], [8.748, 0.529, 5.92], [9.445, 5.789, 6.599], [3.218, 7.604, 10.802], [9.883, 1.538, 0.756], [0.062, 5.045, 4.611], [3.901, 5.629, 8.113], [3.483, 8.945, 8.093], [0.222, 7.118, 10.777], [1.853, 0.444, 0.874], [1.979, 6.543, 5.177], [5.782, 7.981, 7.494], [2.276, 0.286, 6.338], [4.208, 3.751, 4.504], [4.235, 2.546, 1.469], [6.717, 9.819, 5.448], [10.693, 10.946, 3.838], [5.454, 8.665, 10.347], [5.155, 0.456, 3.894], [10.581, 9.958, 1.234], [5.22, 1.544, 6.474], [2.02, 8.988, 2.385], [8.143, 5.326, 3.785], [0.388, 9.029, 5.389], [8.262, 9.467, 3.049], [5.542, 6.142, 10.444], [8.24, 1.671, 8.751], [6.01, 5.578, 5.863], [9.12, 9.025, 6.993], [3.105, 4.299, 0.118], [7.782, 1.133, 2.688]], "Y": [[2.996, 7.243, 3.469], [5.299, 4.014, 10.952], [10.291, 6.53, 8.83], [7.618, 7.212, 6.696], [6.928, 1.42, 4.989], [1.437, 9.339, 7.588], [1.835, 10.352, 4.311], [5.236, 3.914, 7.38], [0.349, 1.532, 2.49], [10.764, 3.458, 10.63], [2.04, 5.255, 7.124], [5.565, 0.906, 1.815], [3.021, 3.932, 2.519], [5.086, 10.003, 6.969], [6.33, 1.098, 9.731], [2.955, 2.014, 10.585]], "Zr": [[5.534, 9.358, 3.856], [5.54, 7.386, 1.171], [0.94, 1.89, 7.464], [7.988, 3.28, 2.062], [3.478, 2.035, 5.405], [7.5, 8.877, 10.059], [3.212, 9.719, 0.443], [10.85, 6.999, 5.405], [9.317, 9.846, 4.913], [4.572, 7.416, 8.917], [8.558, 3.466, 8.078], [10.851, 5.102, 2.581], [8.873, 10.753, 7.953], [0.377, 8.129, 1.522], [7.784, 5.686, 10.47], [8.682, 10.782, 1.4], [9.409, 3.975, 5.258], [5.962, 5.085, 3.973], [8.28, 7.28, 2.911], [0.171, 0.04, 10.312], [2.054, 5.979, 10.876]]}}, "structure_relaxed_by_dft": {"cubic_cell_side_angstrom": 10.959, "positions_angstrom": {"N": [[7.603, 7.591, 0.868], [9.176, 10.137, 9.984], [4.675, 9.172, 1.933], [2.606, 3.07, 6.863], [10.336, 7.123, 2.947], [9.304, 4.648, 9.509], [8.07, 7.147, 9.056], [10.34, 3.062, 6.875], [0.964, 1.91, 9.508], [1.63, 6.053, 1.936]], "O": [[3.853, 9.028, 4.85], [4.727, 2.582, 9.288], [4.408, 5.763, 2.551], [6.755, 4.917, 1.447], [1.561, 9.589, 9.908], [6.937, 10.639, 0.454], [9.727, 3.07, 3.401], [0.95, 3.469, 1.649], [7.578, 3.343, 6.201], [6.602, 3.16, 3.559], [1.094, 5.098, 9.226], [6.84, 2.432, 0.508], [0.747, 7.207, 7.316], [6.199, 7.336, 3.43], [2.203, 1.633, 3.782], [6.744, 4.315, 8.933], [8.834, 7.757, 4.894], [9.362, 4.672, 1.184], [6.794, 10.344, 8.409], [4.344, 0.274, 10.779], [10.958, 10.958, 8.007], [8.755, 0.539, 5.923], [9.433, 5.777, 6.579], [3.244, 7.585, 10.825], [9.857, 1.541, 0.758], [0.082, 5.015, 4.614], [3.899, 5.622, 8.09], [3.48, 8.945, 8.088], [0.206, 7.108, 10.752], [1.845, 0.446, 0.878], [1.986, 6.531, 5.161], [5.778, 7.99, 7.475], [2.303, 0.272, 6.312], [4.204, 3.761, 4.496], [4.221, 2.551, 1.468], [6.726, 9.846, 5.431], [10.673, 10.934, 3.842], [5.444, 8.655, 10.327], [5.122, 0.46, 3.893], [10.574, 9.939, 1.238], [5.214, 1.538, 6.47], [2.015, 8.977, 2.391], [8.147, 5.303, 3.774], [0.406, 9.008, 5.354], [8.247, 9.449, 3.041], [5.533, 6.131, 10.421], [8.256, 1.674, 8.78], [6.02, 5.578, 5.846], [9.132, 9.004, 6.99], [3.08, 4.294, 0.115], [7.764, 1.123, 2.693]], "Y": [[3.004, 7.244, 3.468], [5.277, 4.014, 10.943], [10.273, 6.543, 8.8], [7.598, 7.189, 6.676], [6.924, 1.404, 4.981], [1.438, 9.318, 7.554], [1.846, 10.334, 4.284], [5.225, 3.894, 7.37], [0.346, 1.519, 2.481], [10.745, 3.456, 10.607], [2.03, 5.241, 7.103], [5.547, 0.903, 1.812], [2.999, 3.939, 2.521], [5.063, 10.005, 6.947], [6.321, 1.104, 9.714], [2.952, 2.022, 10.562]], "Zr": [[5.538, 9.345, 3.845], [5.509, 7.373, 1.169], [0.946, 1.878, 7.454], [7.969, 3.264, 2.065], [3.479, 2.024, 5.389], [7.484, 8.864, 10.041], [3.189, 9.714, 0.443], [10.831, 6.984, 5.376], [9.299, 9.829, 4.908], [4.572, 7.406, 8.897], [8.54, 3.463, 8.074], [10.797, 5.066, 2.59], [8.868, 10.747, 7.938], [0.379, 8.096, 1.528], [7.763, 5.68, 10.45], [8.675, 10.759, 1.396], [9.39, 3.964, 5.264], [5.944, 5.069, 3.95], [8.258, 7.262, 2.899], [0.172, 0.019, 10.304], [2.044, 5.984, 10.847]]}}, "run_times": ["melt and quench on the learned potential PET-MAD-S 1.6 (with VASP's single points, to correct its pressure), 6 runs (98 to 101 atoms): 4,679 to 12,428 s each on 4 vCPUs (AMD EPYC, Intel Xeon).", "r²SCAN+rVV10 relaxation in VASP, 6 runs (98 to 101 atoms): 347 to 766 s each on 16 vCPUs (AMD EPYC, Intel Xeon).", "r²SCAN response to a field in VASP, 4 runs (98 to 101 atoms): 1,832 to 5,606 s each on 16 vCPUs (AMD EPYC).", "r²SCAN+rVV10 force constants in VASP, 4 runs (98 to 101 atoms): 519 to 761 s each on 16 vCPUs (AMD EPYC).", "r²SCAN+rVV10 elastic constants in VASP, 6 runs (98 to 101 atoms): 1,021 to 10,115 s each on 16 vCPUs (AMD EPYC, Intel Xeon).", "HSE06 levels in VASP, 4 runs (98 to 101 atoms): 352 to 600 s each on 16 vCPUs (AMD EPYC).", "r²SCAN optical spectrum in VASP, 4 runs (98 to 101 atoms): 903 to 2,769 s each on 16 vCPUs (AMD EPYC, Intel Xeon)."]}